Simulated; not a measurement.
{"formula": "CdCr2Se4", "space_group": "Fd-3m", "property": "the elastic constants, and the bulk, shear and Young's moduli", "method": {"name": "small strains, starting from the crystal as relaxed in PBE", "program": "our DFT code", "run_in": "PBE", "as_run": ["Our DFT code strained the relaxed crystal, in PBE."], "in_general": "The cell is strained slightly along each independent direction, its atoms are relaxed, and the elastic constants are read from the stresses, in the ground state's own method and magnetic order. The moduli are Hill's means for a dense polycrystal at 0 K. They say how a perfect crystal gives at first, and nothing of when it yields or breaks. Our DFT code, VASP or ABINIT gives the forces and stresses, and our own scripts fit the constants to them. Outside our DFT code they also relax the atoms, and they correct VASP's stress for its cutoff."}, "notes": ["Our DFT code strained the relaxed crystal, in PBE."], "structure": {"origin_choice": 2, "cell": {"a": 10.858}, "sites": [["Cd", "8a", 0.125, 0.125, 0.125], ["Cr", "16d", 0.5, 0.5, 0.5], ["Se", "32e", 0.2655, 0.2655, 0.2655]], "relaxed_in": "PBE", "starting_structure": "a measured one from the Crystallography Open Database"}, "values": {"bulk_modulus_in_GPa": 66, "shear_modulus_in_GPa": 25, "Young's_modulus_in_GPa": 67}, "notes_on_the_results": {"notes": ["Elastic constants in GPa (atoms relaxed under strains of about 1%): C₁₁ = 89.1, C₁₂ = 54.9, C₄₄ = 32.8.", "A polycrystal, by Hill's mean: bulk modulus 66.3 GPa, shear modulus 25.3 GPa, Young's modulus 67.3 GPa, Poisson's ratio 0.33."]}, "run_times": {"this_calculation": ["Our DFT code, PBE relaxation in a fixed cell for the elastic constants, 3 runs (14 atoms, 9×9×9 k-mesh, spin-polarised): from 22 s (3 steps) to 1.9 min (4 steps) on 16 vCPUs (AMD EPYC), summing to 3.9 min."]}}